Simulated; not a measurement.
{"formula": "K2PuBr4Cl2", "space_group": "C2/m", "property": "magnetic ground state among collinear orders", "method": {"name": "r²SCAN+U (U = 1 eV on Pu)", "program": "dft", "known_error": "Our tests don't give its error for the magnetic order of a compound of Np or Pu, and it can choose the wrong order, or give one to a crystal that really has none."}, "notes": ["The moments are spins alone, and a site's is that within a sphere whose radius is about 0.4 of its atom's shortest bond.", "The values with spin–orbit coupling rest on a further run, with no atom moved and the spins started along c. All the others leave it out. A small change in an actinide's spin doesn't show that the coupling matters little.", "The moments on plutonium are the spins alone, without the orbital moment, which opposes the spin and is usually as large or larger. The real moments on plutonium, and their order, may be quite different, or they may vanish."], "caution": "Some of these results are doubtful; see the notes after them.", "structure": {"cell": {"a": 13.025, "b": 7.58, "c": 7.803, "beta": 127.18}, "sites": [["K", "4i", 0.2457, 0, 0.75], ["Pu", "2a", 0, 0, 0], ["Br", "8j", 0.0463, 0.2519, 0.2953], ["Cl", "4i", 0.2395, 0, 0.1458]], "relaxed_in": "r²SCAN+U (U = 1 eV on Pu)", "starting_structure": "a calculated one from the Alexandria database"}, "values": {"magnetic_order": "antiferromagnetic", "kind_of_order_is_decided_in_this_method": true, "net_moment_μB_per_formula_unit": 0.0, "site_moments_μB": {"Pu": [3.91, -3.91], "Br": [0.03, -0.03]}, "with_spin_orbit": {"sizes_of_spin_moments_μB": {"Pu": 3.72}}, "without_it_on_the_same_k_points": {"sizes_of_spin_moments_μB": {"Pu": 3.91}}, "list_of_orders": [{"order": "the ground state's order (spins opposed in half of the Pu–Pu pairs at 7.50 Å and half at 7.53 Å)", "energy_meV_per_magnetic_atom": -0.7}, {"order": "parallel spins", "energy_meV_per_magnetic_atom": 0}, {"order": "spins opposed in all of the Pu–Pu pairs at 7.50 Å and none at 7.53 Å", "energy_meV_per_magnetic_atom": 0.1}, {"order": "spins opposed in all of the Pu–Pu pairs at 7.50 Å and all at 7.53 Å", "energy_meV_per_magnetic_atom": 0.2}]}, "ground_state": {"method": "r²SCAN+U", "program": "dft", "energy_above_hull_meV_per_atom": 20}, "notes_on_the_results": {"notes": ["By their coarse meshes of k-points, the list's energies can be several meV off.", "Spins are opposed in half of the Pu–Pu pairs at 7.50 Å and in half at 7.53 Å. The spins form alternating (1 1 −1) layers, 5.4 Å apart. With its spins parallel, the net moment is 4.00 μB per formula unit, which counts the spin outside the spheres too. The spins lie 7.5 Å or more apart and hardly couple, so they would be paramagnetic at all but the lowest temperatures.", "This is the lowest state found from five collinear starts. The list's distances and energies, per Pu, are from rougher runs with fewer k-points, on the structure relaxed from parallel spins. With the full k-points, and relaxed only where that promised a gain, this state lies 0.7 meV per Pu below parallel spins. Relaxing this order promised next to no gain, so its structure is the one to which the parallel start relaxed. The list leaves out further states, from +0.6 up.", "The electrons with a U may settle in several states, and this is the lowest that a search found in this cell."]}}